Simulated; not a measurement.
{"formula": "La2AlTe", "space_group": "Cmcm", "property": "Bader charges", "method": {"name": "r²SCAN+rVV10, with Bader's analysis of the density", "program": "our DFT code", "known_error": "In our tests on over 100 crystals, our DFT code's and VASP's mean charges of an element differed by 0.01 e in the median, and by about 0.3 e at most, in perchlorates, where our DFT code's match a calculation with all the electrons."}, "notes": ["Sites are numbered by element in the order of the structure's list, and are given only where an element's atoms differ by 0.05 e or more.", "A Bader charge is not an oxidation state: in a salt it's usually smaller, and in an alloy it also counts how the atoms share the space.", "Our own script averages the atoms' charges, and gives any maximum of the density on a bond between two like atoms of a non-metal or metalloid to those atoms.", "Electrons between the atoms, as in an electride, count as an atom's unless the density has a maximum there.", "The values leave out spin–orbit coupling."], "caution": "The crystal's structure or ground state is in some doubt; see the notes after the results.", "structure": {"cell": {"a": 4.696, "b": 24.681, "c": 4.426}, "sites": [["La", "4c", 0, 0.0622, 0.25], ["La", "4c", 0, 0.324, 0.25], ["Al", "4c", 0, 0.4657, 0.25], ["Te", "4c", 0, 0.1922, 0.25]], "relaxed_in": "r²SCAN+rVV10", "starting_structure": "a calculated one from the Alexandria database"}, "values": {"mean_charges_e": {"La": 1.35, "Al": -1.26, "Te": -1.44}, "charges_of_unlike_sites_e": {"La1": 1.25, "La2": 1.46}, "mean_basin_volumes_Å3": {"La": 26.5, "Al": 33.1, "Te": 42.2}}, "ground_state": {"method": "r²SCAN+rVV10", "program": "our DFT code", "energy_above_hull_meV_per_atom": 36, "magnetic_order": "ferromagnetic", "kind_of_order_is_decided_in_this_method": false}, "notes_on_the_results": {"notes": ["The remaining notes are on the crystal's structure and ground state.", "The magnetic order is undecided, since a rougher run with opposed spins, which are slight within the atomic spheres, ended near or below parallel spins and wasn't followed up. DFT often gives a metal weak moments that the real one lacks, so this one's may not be real."]}, "run_times": {"this_property": ["Our DFT code, r²SCAN+rVV10 single point with Bader charges (8 atoms, 336 k-points, spin-polarised): 77 s on 16 vCPUs (AMD EPYC)."]}}